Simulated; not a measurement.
{"formula": "W2CoRh", "space_group": "P4/mmm", "property": "magnetic ordering temperature, exchange couplings and magnons", "method": {"name": "r²SCAN linear response, with a classical Monte Carlo", "program": "The DFT code and UppASD 6.0.2"}, "notes": ["The spins are turned slightly, with all the electrons free to relax, and the energy is mapped on E = −Σ J e·e over pairs of unit vectors, so a positive J favours parallel spins.", "The Curie–Weiss temperature is much rougher than an ordering temperature, and can have the wrong sign where couplings compete.", "A coupling's neighbours are the number of such pairs that an atom of its first site has, on average.", "The values leave out spin–orbit coupling.", "The remaining notes are on the crystal's structure and ground state.", "r²SCAN puts the magnetic metals Cr, Fe and Co too low in energy beside many of their compounds, so one that has been made can seem unstable, most of all where that element is among its competing phases.", "r²SCAN can give a metal moments that are too large, or that the real one lacks, and can choose the wrong order."], "caution": "Some of these results are doubtful; see the notes after them.", "structure": {"cell": {"a": 2.718, "c": 7.55}, "sites": [["W", "2g", 0, 0, 0.2388], ["Co", "1c", 0.5, 0.5, 0], ["Rh", "1d", 0.5, 0.5, 0.5]], "relaxed_in": "r²SCAN", "starting_structure": "a calculated one from the Alexandria database"}, "values": {"neel_temperature_K": 404, "mean_field_temperature_K": 690, "curie_weiss_temperature_K": -967, "model_keeps_the_order": true, "magnon_bandwidth_meV": 268, "fastest_magnon_speed_km_per_s": 95, "slowest_magnon_speed_km_per_s": 74, "mean_spins_with_what_they_induce_μB": {"Co": 1.28}, "chief_couplings": [{"pair": "Co–Co", "distance_Å": 2.72, "neighbours": 4, "spins": "opposed", "J_meV": -49.5}, {"pair": "Co–Co", "distance_Å": 3.84, "neighbours": 4, "spins": "parallel", "J_meV": -6.8}, {"pair": "Co–Co", "distance_Å": 5.44, "neighbours": 4, "spins": "parallel", "J_meV": -4.2}, {"pair": "Co–Co", "distance_Å": 6.08, "neighbours": 8, "spins": "opposed", "J_meV": -1.8}, {"pair": "Co–Co", "distance_Å": 8.02, "neighbours": 8, "spins": "parallel", "J_meV": 1.2}]}, "ground_state": {"method": "r²SCAN", "program": "dft", "energy_above_hull_meV_per_atom": 95, "magnetic_order": "antiferromagnetic"}, "notes_on_the_results": {"notes": ["In this calculation it is a metal.", "All of one atom's couplings add up to: Co +178 meV. In such a sum each counts as positive where it favours this order. The model fades them out between 12 and 24 Å, and each sum is of the faded ones, though the chief couplings are given whole. In the model, parallel spins lie 214 meV per spin above this order, with the structure held.", "In the model this order is stable against every small turn, so no spiral, canting or other order lies lower.", "The magnons are from linear spin-wave theory without anisotropy. The higher magnons would be broadened by the electrons' spin flips.", "The response is on a k-mesh of 1,125 points, with a smearing of 0.1 eV.", "A metal's distant couplings converge slowly. In our test on 142 metals of up to 16 atoms, by the force theorem, a k-mesh 1.5 times as fine, with the couplings faded out by 36 Å, changed the mean-field temperature by a median 1%. It changed those stiffnesses and magnon speeds that we would give as values by a median 3%, and one in ten by over 14%, and it reversed the order's stability against small turns in 9 of the metals."]}, "run_times": {"this_property": ["r²SCAN single point (8 atoms, 147 k-points, spin-polarised, light settings): 17 s on 4 vCPUs (Intel Xeon).", "r²SCAN single point with exchange couplings (8 atoms, 1,125 k-points, spin-polarised): 19 min on 4 vCPUs (Intel Xeon).", "UppASD, classical Heisenberg Monte Carlo temperature scan with the model's ground state and spin waves (2 spins and 1,022 couplings per cell, supercells of some thousands of spins): 7.2 min on 2 vCPUs (AMD EPYC).", "Together these used 91 vCPU-minutes."]}}